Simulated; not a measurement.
{"formula": "Gd5Co2O12", "space_group": "P1", "property": "orbital make-up of the electronic states", "method": {"name": "r²SCAN+U (U = 2.3 eV on Co), with Löwdin's projections of the states", "program": "our DFT code", "known_error": "In our tests on eleven compounds of Cr to Ni, VASP's U, which acts on other orbitals than our DFT code's, gave the d states 1 to 9 points more of the valence edge, in one made the lowest empty state another band's, and moved the d states' centre up by up to 0.4 eV and the anion's p down by up to 0.6 in the five where those were compared, while another choice of orbitals often changes a share by 10 to 60% of itself."}, "notes": ["Our DFT code projects the states on free atoms' orbitals, made orthogonal by Löwdin's method, and our own script averages over energy, so counts and shares are approximate.", "A shell's centre is the mean energy of the middle 80% of its filled states, over all its element's atoms, and its marks are the means around their 10% and 90% points. Its count includes its share of the bonds, so a formally empty shell has one too.", "What a shell has below the lowest energy that is counted, as in the 2s bands of N, O and F, is left out, so its count can be short.", "r²SCAN puts Gd's filled 4f states about 3 eV too high, and its empty ones too low.", "Energies are from the valence-band top, and states are counted down to −12 eV. A shell may have gaps between its marks, so its centre is a mean and needn't be a level. Weight in a distant band can pull a mark far out, and the centre too.", "The U lowers the filled states of the shell that it acts on and raises the empty ones, so these figures depend on its size.", "The shares of the highest filled and the lowest empty state are means over any states that are degenerate with them. Those within 0.3 eV can differ, since a flatter band nearby can outweigh that state.", "The rest of the states lies in shells that aren't named, such as most elements' outer s, or in no orbital, as between the atoms. Most metals' empty p shells aren't projected on, so their neighbours' counts and shares take in part of that weight.", "The d shell of Gd is wide enough to take in part of the neighbours' states, so its weight in the filled states can be too high.", "These states are calculated without spin–orbit coupling, which would split Gd 4f.", "The remaining notes are on the crystal's structure and ground state.", "In our tests on oxides, the gap in r²SCAN with a U missed measured ones by 0.5 eV on average, and was about as often too wide as too narrow.", "r²SCAN+U can choose the wrong magnetic order, or give one to a crystal that really has none.", "With a U, an order of the d orbitals can distort a crystal far more than it really does."], "caution": "The crystal's structure or ground state is in some doubt; see the notes after the results.", "values": {"filled_shells": {"Gd 5d": {"electrons_per_atom": 1.2, "centre_eV": -2.45, "lower_mark_eV": -4.5, "upper_mark_eV": -0.9}, "Gd 4f": {"electrons_per_atom": 7.1, "centre_eV": -2.1, "lower_mark_eV": -2.6, "upper_mark_eV": -1.3}, "Co 3d": {"electrons_per_atom": 6.8, "centre_eV": -4.13, "lower_mark_eV": -6.2, "upper_mark_eV": -1.3}, "O 2p": {"electrons_per_atom": 4.8, "centre_eV": -2.19, "lower_mark_eV": -4.8, "upper_mark_eV": -0.5}}, "shares_within_0.3_eV_of_the_valence_band_top_percent": {"O 2p": 79, "Gd 4f": 9, "Co 3d": 8, "Gd 5d": 2, "the rest": 2}, "shares_within_0.3_eV_of_the_conduction_band_bottom_percent": {"Co 3d": 54, "O 2p": 41, "Gd 5d": 3, "Gd 4f": 1, "the rest": 2}, "shares_of_the_highest_filled_state_percent": {"O 2p": 82, "Gd 4f": 13, "Co 3d": 2, "Gd 5d": 1, "the rest": 2}, "shares_of_the_lowest_empty_state_percent": {"Co 3d": 59, "O 2p": 36, "Gd 5d": 3, "Gd 4f": 1, "the rest": 2}, "other_spins_edge_below_the_valence_band_top_eV": 0.08, "other_spins_edge_above_the_conduction_band_bottom_eV": 0.31, "top_and_bottom_have_opposite_spins": false}, "structure": {"cell": {"a": 5.775, "b": 6.782, "c": 7.267, "alpha": 105.43, "beta": 90.08, "gamma": 115.19}, "sites": [["Gd", "1a", 0, 0, 0], ["Gd", "1a", 0.0021, 0.9984, 0.5195], ["Gd", "1a", 0.3084, 0.6129, 0.6649], ["Gd", "1a", 0.6132, 0.2284, 0.3279], ["Gd", "1a", 0.6171, 0.2271, 0.8083], ["Co", "1a", 0.0557, 0.6131, 0.1647], ["Co", "1a", 0.5429, 0.6144, 0.1635], ["O", "1a", 0.2052, 0.9299, 0.2398], ["O", "1a", 0.2123, 0.9211, 0.7435], ["O", "1a", 0.3007, 0.6155, 0.3311], ["O", "1a", 0.3052, 0.6119, 0.9938], ["O", "1a", 0.4048, 0.3084, 0.5877], ["O", "1a", 0.408, 0.3069, 0.0882], ["O", "1a", 0.7094, 0.9175, 0.7402], ["O", "1a", 0.7156, 0.9208, 0.2404], ["O", "1a", 0.7992, 0.6126, 0.337], ["O", "1a", 0.8051, 0.6139, 0.9941], ["O", "1a", 0.8895, 0.2967, 0.0862], ["O", "1a", 0.9043, 0.3053, 0.5851]], "relaxed_in": "r²SCAN+U (U = 2.3 eV on Co)", "starting_structure": "a guess, made by putting other elements into another crystal's structure, and relaxing or resizing it with learned potentials"}, "ground_state": {"method": "r²SCAN+U", "program": "our DFT code", "energy_above_hull_meV_per_atom": 28, "magnetic_order": "ferrimagnetic", "kind_of_order_is_decided_in_this_method": false}, "notes_on_the_results": {"notes": ["The remaining notes are on the crystal's structure and ground state.", "The crystal's structure is within 0.1 Å of space group C2.", "The crystal's relaxation began in space group C2/m with 19 atoms in the primitive cell, and didn't keep that symmetry.", "The magnetic order is undecided, since the order that was lowest in rougher runs has no final run on this structure.", "The pattern of the opposed spins is in doubt, since the order that was lowest in rougher runs seems to lack a change of structure by which the ground state gained.", "The electrons with a U may settle in several states, and this is the lowest that a search found in this cell."]}, "run_times": {"this_property": ["Our DFT code, r²SCAN+U single point with density of states (19 atoms, 150 k-points, 880-point k-mesh for the density of states, spin-polarised): 19 min on 16 vCPUs (Intel Xeon)."]}}